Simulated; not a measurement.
{"formula": "Y5RhS4", "space_group": "I4/mmm", "property": "Bader charges", "method": {"name": "r²SCAN, with Bader's analysis of the density", "program": "our DFT code", "known_error": "In our tests on over 100 crystals, our DFT code's and VASP's mean charges of an element differed by 0.01 e in the median, and by about 0.3 e at most, in perchlorates, where our DFT code's match a calculation with all the electrons."}, "notes": ["Sites are numbered by element in the order of the structure's list, and are given only where an element's atoms differ by 0.05 e or more.", "A Bader charge is not an oxidation state: in a salt it's usually smaller, and in an alloy it also counts how the atoms share the space.", "Our own script averages the atoms' charges, and gives any maximum of the density on a bond between two like atoms of a non-metal or metalloid to those atoms.", "Electrons between the atoms, as in an electride, count as an atom's unless the density has a maximum there."], "values": {"mean_charges_e": {"Y": 1.74, "Rh": -2.03, "S": -1.66}, "charges_of_unlike_sites_e": {"Y1": 1.66, "Y2": 1.73, "Y3": 1.78, "S1": -1.61, "S2": -1.71}, "mean_basin_volumes_Å3": {"Y": 15.3, "Rh": 31.1, "S": 27.2}}, "structure": {"cell": {"a": 3.926, "c": 28.065}, "sites": [["Y", "2a", 0, 0, 0], ["Y", "4e", 0, 0, 0.2031], ["Y", "4e", 0, 0, 0.4017], ["Rh", "2b", 0, 0, 0.5], ["S", "4e", 0, 0, 0.104], ["S", "4e", 0, 0, 0.302]], "relaxed_in": "r²SCAN", "starting_structure": "a calculated one from the Alexandria database"}, "ground_state": {"method": "r²SCAN", "program": "our DFT code", "energy_above_hull_meV_per_atom": 38, "magnetic_order": "none"}, "run_times": {"this_property": ["Our DFT code, r²SCAN single point with Bader charges (10 atoms, 400 k-points): 18 s on 4 vCPUs (AMD EPYC)."]}}